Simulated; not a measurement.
{"formula": "BaSn2F10", "space_group": "C2/c", "property": "band gap", "method": {"name": "HSE06, without phonons or spin–orbit coupling, but for the values that name the coupling", "program": "dft"}, "notes": ["The change that spin–orbit coupling makes to the gap is from HSE06 made self-consistent with it."], "caution": "The crystal's structure or ground state is in some doubt; see the notes after the results.", "structure": {"cell": {"a": 14.155, "b": 5.079, "c": 11.171, "beta": 112.46}, "sites": [["Ba", "4e", 0, -0.0512, 0.25], ["Sn", "8f", 0.176, 0.4766, 0.6155], ["F", "8f", 0.0953, 0.154, 0.5707], ["F", "8f", 0.1195, 0.3533, 0.9488], ["F", "8f", 0.0715, 0.3936, 0.1757], ["F", "8f", 0.1949, 0.1256, 0.3934], ["F", "8f", 0.241, 0.3066, 0.7981]], "relaxed_in": "r²SCAN", "starting_structure": "a calculated one from the Open Quantum Materials Database"}, "values": {"band_gap_eV": 6.92, "gap_type": "direct", "valence_top_at": "Γ", "conduction_bottom_at": "Γ", "least_direct_gap_eV": 6.92, "band_gap_with_spin_orbit_eV": 6.92, "least_direct_gap_with_spin_orbit_eV": 6.92}, "ground_state": {"method": "r²SCAN", "program": "dft", "energy_above_hull_meV_per_atom": 2, "band_gap_eV": 5.48, "band_gap_with_spin_orbit_eV": 5.48, "magnetic_order": "none"}, "notes_on_the_results": {"notes": ["The remaining notes are on the crystal's structure and ground state.", "The crystal's relaxation moved far from the starting structure."], "on_the_method": {"known_error": "In our tests on 19 halides to which it gave over 6 eV, HSE06 was 2 eV narrower than the measured gap on average."}}, "run_times": {"this_property": ["HSE06 single point with band energies (26 atoms, 25 k-points, bands at 5 k-points): 28 s on 16 vCPUs (AMD EPYC).", "HSE06 single point (26 atoms, 15 k-points): 15 s on 16 vCPUs (AMD EPYC).", "HSE06+SOC single point (26 atoms, 15 k-points): 1.7 min on 16 vCPUs (AMD EPYC).", "Together these used 39 vCPU-minutes."]}}